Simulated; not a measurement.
{"formula": "ZnSnO3", "space_group": "R-3c", "property": "effective masses", "method": {"name": "r²SCAN without spin–orbit coupling or phonons, as the bare bands' conductivity masses, averaged over each edge's carriers at 300 K", "program": "The DFT code and BoltzTraP2 26.3.1", "known_error": "In our tests against HSE06 with spin–orbit coupling, r²SCAN's mean masses were 8% off for the electrons of 12 semiconductors and 13% off for the holes of nine, which were mostly too light."}, "notes": ["A carrier's mass is the harmonic mean over directions.", "The distance to the next band is the least at one k-point, among the states within 0.1 eV of the edge.", "The remaining notes are on the crystal's structure and ground state.", "The gap of an oxide of Zn, Cd, In or tetravalent Sn in r²SCAN is often half the real one."], "caution": "The crystal's structure or ground state is in some doubt; see the notes after the results.", "values": {"electron_mass_mₑ": 0.22, "electron_masses_by_direction_mₑ": {"in the ab plane": 0.21, "along c": 0.23}, "electron_density_of_states_mass_mₑ": 0.21, "effective_density_of_conduction_states_at_300_K_per_cm3": 2.5e+18, "conduction_bottom_at": "Γ", "distance_to_the_next_conduction_band_eV": 4.47, "hole_mass_mₑ": 2.5, "hole_masses_by_direction_mₑ": {"in the ab plane": 1.8, "along c": 9.5}, "hole_density_of_states_mass_mₑ": 5.6, "effective_density_of_valence_states_at_300_K_per_cm3": 3.3e+20, "valence_top_at": "Γ", "distance_to_the_next_valence_band_eV": 0.0}, "structure": {"cell": {"a": 5.306, "c": 14.04}, "sites": [["Zn", "6a", 0, 0, 0.25], ["Sn", "6b", 0, 0, 0], ["O", "18e", 0.3611, 0, 0.25]], "relaxed_in": "r²SCAN", "starting_structure": "a calculated one from the Open Quantum Materials Database"}, "ground_state": {"method": "r²SCAN", "program": "dft", "energy_above_hull_meV_per_atom": 50, "magnetic_order": "none"}, "notes_on_the_results": {"notes": ["Two bands meet at the valence top.", "The remaining notes are on the crystal's structure and ground state.", "Another structure of this formula, one from the Materials Project in space group R3c, lies 18 meV per atom below the crystal."]}, "run_times": {"this_property": ["r²SCAN single point with band energies, 3 runs (10 atoms, 108 k-points): from 9 s (bands at 55 k-points) to 14 s (bands at 171 k-points) on 4 vCPUs (AMD EPYC), summing to 32 s.", "r²SCAN single point with band energies, 3 runs (10 atoms, 108 k-points): from 7 s (bands at 254 k-points) to 10 s (bands at 320 k-points) on 16 vCPUs (AMD EPYC), summing to 24 s.", "BoltzTraP2, band interpolation and Boltzmann transport (10 atoms, 6 bands, 520 irreducible k-points): 26 s on 4 vCPUs (Intel Xeon).", "Together these used 10 vCPU-minutes."]}}